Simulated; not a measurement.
{"formula": "BiMnVO5", "space_group": "P-1", "property": "magnetic ordering temperature, exchange couplings and magnons", "method": {"name": "r²SCAN+U (U = 1.7 eV on Mn and 1 eV on V) fit to collinear orders' energies, with a classical Monte Carlo", "program": "The DFT code and UppASD 6.0.2", "known_error": "On oxides and fluorides with a U it was mostly too low, and came within a quarter of the measured ordering temperature for 7 of 9 in our first test but only 1 of 11 in a second, where it gave 0.1 to 2 times the measured one, and it was far too high for a ferromagnetic iodide."}, "notes": ["These values belong to the calculated collinear order, which may well not be the real one, and another order would have others.", "The couplings are from the energies of collinear orders, with the relaxed crystal held. 22 runs were made, in cells of up to 32 atoms. The k-meshes have 24 to 48 points.", "The model leaves out anisotropy, which can hold a collinear order against a small gain.", "The Curie–Weiss temperature is much rougher than an ordering temperature, and can have the wrong sign where couplings compete.", "A coupling's neighbours are the number of such pairs that an atom of its first site has, on average.", "With the same couplings, quantum spins S would have mean-field and Curie–Weiss temperatures (S + 1)/S times as large as these classical ones.", "With a U the couplings and magnons may still be too strong. Classical spins order too low, which can hide that in the temperature.", "The values leave out spin–orbit coupling.", "The remaining notes are on the crystal's structure and ground state.", "In our tests on oxides, the gap in r²SCAN with a U missed measured ones by 0.5 eV on average, and was about as often too wide as too narrow.", "r²SCAN+U can choose the wrong magnetic order, or give one to a crystal that really has none."], "caution": "Some of these results are doubtful; see the notes after them.", "values": {"neel_temperature_K": null, "mean_field_temperature_K": null, "curie_weiss_temperature_K": 5.7, "model_keeps_the_order": false, "magnon_bandwidth_meV": null, "mean_spins_with_what_they_induce_μB": {"Mn": 5.0}, "chief_couplings": [{"pair": "Mn–Mn", "distance_Å": 3.41, "neighbours": 1, "spins": "parallel", "J_meV": 2.21}, {"pair": "Mn–Mn", "distance_Å": 4.84, "neighbours": 1, "spins": "opposed", "J_meV": -0.78}, {"pair": "Mn–Mn", "distance_Å": 4.92, "neighbours": 1, "spins": "parallel", "J_meV": -0.38}, {"pair": "Mn–Mn", "distance_Å": 5.15, "neighbours": 1, "spins": "opposed", "J_meV": -0.14}, {"pair": "Mn–Mn", "distance_Å": 5.37, "neighbours": 2, "spins": "opposed", "J_meV": -0.11}, {"pair": "Mn–Mn", "distance_Å": 5.85, "neighbours": 1, "spins": "parallel", "J_meV": 0.87}, {"pair": "Mn–Mn", "distance_Å": 5.95, "neighbours": 1, "spins": "opposed", "J_meV": -0.43}, {"pair": "Mn–Mn", "distance_Å": 6.93, "neighbours": 2, "spins": "opposed", "J_meV": 0.17}, {"pair": "Mn–Mn", "distance_Å": 7.0, "neighbours": 2, "spins": "opposed", "J_meV": 0.05}, {"pair": "Mn–Mn", "distance_Å": 7.45, "neighbours": 1, "spins": "opposed", "J_meV": -0.08}]}, "structure": {"cell": {"a": 5.369, "b": 6.926, "c": 7.004, "alpha": 109.94, "beta": 107.82, "gamma": 96.52}, "sites": [["Bi", "2i", 0.0984, 0.2583, 0.0351], ["Mn", "2i", 0.3274, 0.8683, 0.7253], ["V", "2i", 0.3413, 0.3196, 0.6152], ["O", "2i", 0.0918, 0.2828, 0.3713], ["O", "2i", 0.2231, 0.1603, 0.7291], ["O", "2i", 0.2636, 0.9995, 0.0503], ["O", "2i", 0.3814, 0.7437, 0.4252], ["O", "2i", 0.4314, 0.5851, 0.7894]], "relaxed_in": "r²SCAN+U (U = 1.7 eV on Mn and 1 eV on V)", "starting_structure": "a calculated one from the Materials Project"}, "measured": ["The measured magnetic order is antiferromagnetic, by magnetic susceptibility and heat capacity, at low temperature (quoted by Rahnamaye Aliabad et al., Scientific Reports, 2023).", "The measured Néel temperature is about 11.5 K, by magnetic susceptibility and heat capacity (quoted by Rahnamaye Aliabad et al., Scientific Reports, 2023).", "A real order can be non-collinear, or repeat over a longer distance than any of the few arrangements that are calculated."], "ground_state": {"method": "r²SCAN+U", "program": "dft", "energy_above_hull_meV_per_atom": 0, "magnetic_order": "antiferromagnetic"}, "notes_on_the_results": {"notes": ["They are fitted to E = −Σ J e·e over pairs of unit vectors, so a positive J favours parallel spins. There are 11 couplings, out to 7.4 Å, which take in those of longer bonds. Of the couplings, 1 is too small to tell from none, and taken as none. The fit has no separate term for one bond within that reach. The fit misses the energies by 0.05 meV per spin, where those energies span 4.1 meV per spin. So large a misfit could hide weak couplings that matter, so the results are rough.", "All of one atom's couplings add up to: Mn +3.92 meV. In such a sum each counts as positive where it favours this order. In the model, parallel spins lie 1.2 meV per spin above this order, with the structure held.", "Cooled in UppASD, the model ends in a spiral or canted state, 0.06 meV per spin below this order. That gain is 2.9% of the cooled state's energy. In that state the Mn–Mn pairs at 4.84 Å that are opposed in this order have a mean cosine of −0.42, and the Mn–Mn pairs at 4.92 Å that are parallel in this order have a mean cosine of −0.13. The gain is under twice what the fit misses its own energies by, so it doesn't show which state is really lower.", "In a classical Monte Carlo (UppASD) the cooled state orders at 6.4 K, against 15 K in mean field. Since that state isn't the collinear order that was calculated, neither of its temperatures is given as a value."]}, "run_times": {"this_property": ["r²SCAN+U single point, 22 runs (spin-polarised): from 11 s (16 atoms, 48 k-points) to 42 s (32 atoms, 24 k-points) on 16 vCPUs, summing to 9.1 min.", "UppASD, classical Heisenberg Monte Carlo temperature scan with the model's ground state (4 spins and 26 couplings per cell, supercells of some thousands of spins): 53 s on 16 vCPUs (AMD EPYC).", "Together these used 2.7 vCPU-hours."]}}